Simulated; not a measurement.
{"formula": "Tl2MnPa2S6", "space_group": "C2/m", "property": "magnetic ground state among collinear orders", "method": {"name": "r²SCAN+rVV10", "program": "dft", "known_error": "On compounds of Ce, Yb and the actinides in our tests, it told rightly whether a magnet has a net moment or is an antiferromagnet in 29 of 41, and gave moments to 30 of 43 that have no magnetic order. Its competing phases and elements may have used any of our builds. Put on one zero, their energies agreed within 0.13 meV per atom in nine of ten, but about one magnetic run in fifty ended in another state."}, "notes": ["The moments are spins alone, and a site's is that within a sphere whose radius is about 0.4 of its atom's shortest bond.", "A label such as S1 counts that element's sites, in the structure's order.", "The values with spin–orbit coupling rest on a further run, with no atom moved and the spins started along c. All the others leave it out.", "Few compounds of Pa have been made, so a missing competing phase is likelier than usual.", "A partly filled 5f shell has several states in r²SCAN, and a calculation can end in one that is up to 0.1 eV per atom above the lowest, with another gap and another ranking of the magnetic orders.", "The moments on protactinium are the spins alone, without the orbital moment, which opposes the spin and is usually as large or larger. The real moments on protactinium, and their order, may be quite different, or they may vanish.", "The fillings of the 5f orbitals in these states weren't compared, so some of the difference between them may not be a coupling of the spins.", "r²SCAN puts the filled 5f levels of protactinium too high and the empty ones too low, so the real gap may be much wider than r²SCAN's.", "With spin–orbit coupling a gap in r²SCAN+rVV10 is usually too narrow, so it needn't be nearer the real one than the gap without."], "caution": "Some of these results are doubtful; see the notes after them.", "structure": {"cell": {"a": 6.832, "b": 11.84, "c": 7.846, "beta": 106.81}, "sites": [["Tl", "4g", 0, 0.1666, 0], ["Mn", "2c", 0, 0, 0.5], ["Pa", "4h", 0, 0.3338, 0.5], ["S", "4i", 0.2549, 0, 0.3079], ["S", "8j", 0.2299, 0.165, 0.6973]], "relaxed_in": "r²SCAN+rVV10", "starting_structure": "a calculated one from the Alexandria database"}, "values": {"magnetic_order": "ferrimagnetic", "kind_of_order_is_decided_in_this_method": false, "net_moment_μB_per_formula_unit": 3.0, "magnetisation_T": 0.12, "site_moments_μB": {"Mn": 4.38, "Pa": -0.86, "S1": 0.05, "S2": 0.05}, "with_spin_orbit": {"sizes_of_spin_moments_μB": {"Mn": 4.38, "Pa": 0.76}, "net_spin_moment_μB_per_formula_unit": 3.16}, "without_it_on_the_same_k_points": {"sizes_of_spin_moments_μB": {"Mn": 4.38, "Pa": 0.86}, "net_spin_moment_μB_per_formula_unit": 3.0}, "list_of_orders": [{"order": "spins opposed in all of the Pa–Pa pairs at 3.78 Å, half of the Mn–Pa pairs at 3.88 Å, all at 3.91 Å and all of the Mn–Mn pairs at 7.86 Å", "energy_meV_per_magnetic_atom": -22}, {"order": "spins opposed in all of the Pa–Pa pairs at 3.78 Å, half of the Mn–Pa pairs at 3.88 Å, none at 3.91 Å and none of the Mn–Mn pairs at 7.86 Å", "energy_meV_per_magnetic_atom": -19.2}, {"order": "spins opposed in all of the Pa–Pa pairs at 3.78 Å, half of the Mn–Pa pairs at 3.88 Å, none at 3.91 Å and all of the Mn–Mn pairs at 7.86 Å", "energy_meV_per_magnetic_atom": -18.5}, {"order": "the ground state's order (spins opposed in none of the Pa–Pa pairs at 3.78 Å, all of the Mn–Pa pairs at 3.88 Å, all at 3.91 Å and none of the Mn–Mn pairs at 7.86 Å)", "energy_meV_per_magnetic_atom": -8.0}, {"order": "parallel spins", "energy_meV_per_magnetic_atom": 0}]}, "ground_state": {"method": "r²SCAN+rVV10", "program": "dft", "energy_above_hull_meV_per_atom": 79}, "notes_on_the_results": {"notes": ["By their coarse meshes of k-points, the list's energies can be several meV off.", "The magnetic order is undecided, since the lowest states are too close to rank with confidence. One of them has opposed spins and no net moment, and the values are for another. Spins are opposed in all of the Mn–Pa pairs at 3.95 Å and in none of the Pa–Pa pairs at 3.95 Å.", "This is the lowest state found from 12 collinear starts. The list's distances and energies, per Mn or Pa atom, are from rougher runs with fewer k-points, on the structure to which parallel spins first relaxed. With the two compared states relaxed and with the full k-points, this state lies 22 meV per Mn or Pa atom below parallel spins. The order that is lowest in the list ends 0.4 meV per Mn or Pa atom above this one. The gap depends on the order: in r²SCAN+rVV10 and on the same k-points, another state, with opposed spins and no net moment, has a gap that is 0.19 eV wider. The list leaves out further states, from −8.6 up.", "This order ends lower than in the list, after a relaxation that strains the crystal by up to 2.0%.", "Parallel spins gain 19.3 meV per Mn or Pa atom by a distortion that changes the crystal's symmetry, to which an opposed order led, and the comparison allows for that. Much of that gain may come from another filling of the f orbitals, and not from the atoms' moves."]}}